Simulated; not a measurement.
{"title": "On α-AlF₃(01-12) at its fivefold site, one Al atom takes 1 SCH₃ in exchange for the surface's halide", "sort": "ligand exchange", "process": "A model of a step in thermal atomic layer etching. Materials and reagents are varied systematically, so this pair needn't be a known or workable etch.", "surface": "α-AlF₃(01-12) at its fivefold site. The reacting atom is one of the top Al atoms, chosen for its low coordination. It starts with 5 F as neighbours, of which no F is terminal.", "notation": "Each energy is that of its equation's right side less the left, so it's negative where energy is released. What isn't in square brackets is a gas.", "series": [{"series": "On fluorides and fluorinated surfaces, a metal atom takes 1 SCH₃ in exchange for the surface's halide", "what_changes": "the surface", "here": "α-AlF₃(01-12) at its fivefold site"}, {"series": "On surfaces of AlF₃, a metal atom takes 1 SCH₃ in exchange for the surface's halide", "what_changes": "the face or the site", "here": "α-AlF₃(01-12) at its fivefold site"}, {"series": "On α-AlF₃(01-12) at its fivefold site, one Al atom takes 1 of an anionic ligand in exchange for the surface's halide", "what_changes": "the ligand", "here": "SCH₃"}, {"series": "On α-AlF₃(01-12) at its fivefold site, one Al atom takes one SCH₃ after another", "what_changes": "their number", "here": 1}], "method": {"slab": "The slab was cut from the crystal, at r²SCAN+rVV10's lattice, as a stoichiometric and nonpolar one whose ending the learned potential PET-MAD chose. Both its sides were relaxed in r²SCAN+rVV10 before its lowest atoms were held. For this record DFT relaxed all but the 56 held atoms of the slab's 192 (Al₄₈F₁₄₄), in a periodic cell of 13.87 by 13.87 Å at 88° (1.92 nm²) that is 30 Å high.", "dft": "Plane-wave PAW DFT in our DFT code, with a cutoff of 570 eV (around which the plane waves fade out), the Γ point alone, Gaussian smearing of 0.02 eV and a dipole correction. Each gas is one molecule in a box, at the same cutoff. Structures were converged on r²SCAN+rVV10's own forces, to 0.03 eV/Å unless a doubt says otherwise, by our optimiser, in which a learned potential only chooses the next point. Each energy is then a single point with a search for lower electronic states, magnetic ones included. The values in HSE06-D3(BJ), rev-vdW-DF2, RPBE and ωB97M-V are such single points on r²SCAN+rVV10's structures, and not those methods' own minima or saddles. RPBE has no dispersion term, so can put a state that dispersion binds, as it does a large adsorbed molecule, far too high.", "search": "Each changed surface was searched with the potential PET-MAD-S 1.6, learned from r²SCAN without spin, with D3(BJ) added, in 144 to 576 relaxations from random starts, short hot dynamics, ligands placed anew and hops of anions. Only forms in which every ligand is whole and bonded to the reacting atom, and no other metal atom has moved by over 1.6 Å, were counted. Those counts include a deeper search, from new starts and with more moves of anions, for the surface without its Al atom and 3 F. The vacancy was also searched without the limit on moves. More starts were then made from these states' forms and their relatives' (with other ligands, or more or fewer, on this slab or a like one), and most were first relaxed and ranked with a second learned potential. Such a start led DFT to the given form of [the surface without its Al atom and 3 F, with its other metal atoms free to change sites]. This record's counts and times leave out that ranking, and the starts that weren't kept. Molecules' shapes and spins were searched with the learned potential OrbMol-v2. DFT relaxed the lowest one or few of each, and its own lowest is given. A lower form may exist.", "crystal": "The bulk crystal is AlF₃ in the space group R-3c, relaxed in r²SCAN+rVV10, with a 5×5×5 mesh of k-points."}, "known_errors": ["This sort missed our check against the temperatures at which chlorosilanes and TiCl₄ begin to etch fluoride powders, which tests only an order. Over 17 cases, the energy of an atom's whole removal from one flat face in r²SCAN+rVV10 put 28 of 38 like pairs (74%) in the measured order, where the mark was 75% and chance gives 50%. Those cases rest on seven slabs, and no other ligand or sort of surface was tested.", "A search with twice the effort and another seed led DFT to a form of one of the changed surfaces over 0.1 eV lower in 11 of 46 repeated cases (by up to 1.33 eV). Those repeats were made without any deeper search. On halides, slabs with 1.5 to 2.1 times the atoms changed 12 cases' energies by 0.076 eV on average (2.1% of their mean size), and by at most 0.22. VASP, on the same structures and where it found the same total moments, changed 26 cases' energies by 0.035 eV on average (1.3% of their mean size), and by at most 0.18. A finer k-mesh changed 24 cases' energies by 0.007 eV on average (0.2% of their mean size), and by at most 0.08.", "With two or more ligands on the atom, one search alone can miss a far lower form. ", "Molecules and crystals passed our check of the changes between like cases, against measured or tabulated enthalpies, which include the vibrations that these energies lack. r²SCAN+rVV10's mean errors, with their shares of the enthalpies' mean size, were 0.17 eV (5%) for 19 sublimations of halides, 0.10 eV (9%) for 13 gaseous dimers and adducts, 0.31 eV (33%) for 9 gas reactions that each exchange two to four F for Cl (half of it from InF₃ alone) and 0.33 eV (35%) for 4 reactions that form gaseous acetylacetonates. In the first two groups its values mostly lie above the enthalpies. On r²SCAN+rVV10's structures the four shares were 4, 8, 50 and 52% in HSE06-D3(BJ); 11, 10, 39 and 46% in rev-vdW-DF2; 43, 42, 41 and 53% in RPBE; 4, 5, 35 and 24% in ωB97M-V.", "Energies are electronic ones, extrapolated to no smearing, with no zero-point, thermal or entropy terms and no spin–orbit coupling. They hold for this slab and coverage, and the slab's size wasn't varied for this case.", "These are differences between minima. No barrier was calculated, nor any decomposition of the ligands, and each gas is the one written molecule, though some would condense or form larger ones."], "values": [{"quantity": "energy to take up the last ligand from its acid", "definition": "[the starting surface] + CH₃SH → [the surface with 1 SCH₃ on its Al atom and 1 F fewer] + HF", "eV": {"r²SCAN+rVV10": 0.73, "HSE06-D3(BJ)": 0.61, "rev-vdW-DF2": 0.67, "RPBE": 1.05, "ωB97M-V": 0.7}, "agreement": "The 4 methods with dispersion agree on the sign, and span 0.12 eV, or 16% of r²SCAN+rVV10's value. RPBE, without dispersion, has the same sign as r²SCAN+rVV10."}, {"quantity": "energy for the atom to leave with its ligands", "definition": "[the surface with 1 SCH₃ on its Al atom and 1 F fewer] → [the surface without its Al atom and 3 F] + AlF₂(SCH₃)", "eV": {"r²SCAN+rVV10": 5.68, "HSE06-D3(BJ)": 5.25, "rev-vdW-DF2": 4.79, "RPBE": 2.86, "ωB97M-V": 5.49}, "agreement": "The 4 methods with dispersion agree on the sign, and span 0.89 eV, or 16% of r²SCAN+rVV10's value. RPBE, without dispersion, has the same sign as r²SCAN+rVV10."}, {"quantity": "energy for the atom to leave as its plain halide", "definition": "[the starting surface] → [the surface without its Al atom and 3 F] + AlF₃", "eV": {"r²SCAN+rVV10": 5.7, "HSE06-D3(BJ)": 5.23, "rev-vdW-DF2": 4.76, "RPBE": 3.24, "ωB97M-V": 5.46}, "agreement": "The 4 methods with dispersion agree on the sign, and span 0.94 eV, or 16% of r²SCAN+rVV10's value. RPBE, without dispersion, has the same sign as r²SCAN+rVV10."}, {"quantity": "energy of the whole removal from this site", "definition": "[the starting surface] + CH₃SH → [the surface without its Al atom and 3 F] + AlF₂(SCH₃) + HF", "eV": {"r²SCAN+rVV10": 6.41, "HSE06-D3(BJ)": 5.86, "rev-vdW-DF2": 5.46, "RPBE": 3.91, "ωB97M-V": 6.19}, "agreement": "The 4 methods with dispersion agree on the sign, and span 0.95 eV, or 15% of r²SCAN+rVV10's value. RPBE, without dispersion, has the same sign as r²SCAN+rVV10."}, {"quantity": "energy of the vacancy's healing", "definition": "[the surface without its Al atom and 3 F] → [the surface without its Al atom and 3 F, with its other metal atoms free to change sites]", "eV": {"r²SCAN+rVV10": -0.71, "HSE06-D3(BJ)": -0.54, "rev-vdW-DF2": -0.72, "RPBE": -0.78, "ωB97M-V": -0.74}, "agreement": "The 4 methods with dispersion agree on the sign, and span 0.20 eV, or 28% of r²SCAN+rVV10's value. RPBE, without dispersion, has the same sign as r²SCAN+rVV10."}, {"quantity": "energy of the whole removal from the bulk crystal", "definition": "[one Al atom's share of the bulk crystal] + CH₃SH → AlF₂(SCH₃) + HF", "eV": {"r²SCAN+rVV10": 4.15, "HSE06-D3(BJ)": 3.77, "rev-vdW-DF2": 3.53, "RPBE": 2.49, "ωB97M-V": 3.98}, "agreement": "The 4 methods with dispersion agree on the sign, and span 0.62 eV, or 15% of r²SCAN+rVV10's value. RPBE, without dispersion, has the same sign as r²SCAN+rVV10."}], "notes": ["The energies of leaving and removal are to the vacancy at the atom's own site. Adding the energy of healing gives them once its neighbours have moved."], "states": {"about": "All of these are r²SCAN+rVV10's, unless a key names another method. An atom's number is its place in the cell, and a bonded neighbour is any atom within about 1.3 times the sum of the covalent radii. A slab's gap and edges are those of the whole thin slab at its k-points, surface states and underside included, so they aren't the material's own. Where a molecule has no bound empty level, its LUMO is a state of its box. The dipole is the whole cell's, and is positive where its positive end is on top. Numbers differ from state to state. Positions are those of the reacting atom, its ligands and their bonded neighbours, or of the atoms around a vacancy, with the vacuum along +z.", "each": [{"state": "the starting surface", "formula": "Al₄₈F₁₄₄", "bonded_neighbours_Å": {"Al16": "F102 1.73, F103 1.75, F101 1.76, F100 1.76, F104 1.76"}, "bonds_that_tie_it_to_the_surface_Å": {"Al16": [1.73, 1.75, 1.76, 1.76, 1.76]}, "bader_charges_e": {"Al16": 2.66}, "gap_eV": {"r²SCAN+rVV10": 6.76, "HSE06-D3(BJ)": 8.2}, "band_edges_from_the_vacuum_eV": {"r²SCAN+rVV10": {"highest_filled": -10.18, "lowest_empty": -3.42}, "HSE06-D3(BJ)": {"highest_filled": -11.37, "lowest_empty": -3.17}}, "dipole_e_Å": 0.0, "positions_Å": "Al16 10.92 3.88 14.53; F100 12.66 4.09 14.42; F101 10.80 5.52 15.13; F102 10.51 4.20 12.88; F103 9.29 3.56 15.10; F104 11.20 2.14 14.41"}, {"state": "the surface with 1 SCH₃ on its Al atom and 1 F fewer", "formula": "Al₄₈CH₃SF₁₄₃", "other_starts_relaxed_by_dft_lie_higher_by_eV": [0.11, 0.43], "bonded_neighbours_Å": {"Al16": "F101 1.78, F104 1.81, F103 1.81, F102 1.83, F100 1.85, S192 2.51"}, "bonds_that_tie_it_to_the_surface_Å": {"Al16": [1.78, 1.81, 1.81, 1.83, 1.85]}, "ligands'_bonds_to_metal_atoms_Å": ["SCH₃: S192–Al16 2.51, S192–Al45 2.36"], "rise_from_its_starting_place_Å": 0.15, "bader_charges_e": {"Al16": 2.62, "S192": -0.83, "sum over the ligands": -0.71}, "gap_eV": {"r²SCAN+rVV10": 4.76, "HSE06-D3(BJ)": 5.62}, "band_edges_from_the_vacuum_eV": {"r²SCAN+rVV10": {"highest_filled": -7.67, "lowest_empty": -2.9}, "HSE06-D3(BJ)": {"highest_filled": -8.28, "lowest_empty": -2.66}}, "dipole_e_Å": 0.61, "positions_Å": "Al16 11.09 3.90 14.68; Al45 14.28 3.85 14.78; F100 12.73 4.29 13.91; F101 10.77 5.62 15.02; F102 10.52 4.12 12.95; F103 9.37 3.57 15.13; F104 11.31 2.13 14.38; S192 12.75 4.08 16.56; C193 12.89 2.64 17.68; H194 12.27 2.85 18.55; H195 12.53 1.74 17.20; H196 13.93 2.54 17.99"}, {"state": "CH₃SH", "formula": "CH₄S", "bonded_neighbours_Å": {"H1": "S2 1.34"}, "bader_charges_e": {"H1": -0.06, "S2": 0.02}}, {"state": "HF", "formula": "HF", "bonded_neighbours_Å": {"H1": "F2 0.92"}, "bader_charges_e": {"H1": 0.72, "F2": -0.72}}, {"state": "the surface without its Al atom and 3 F", "formula": "Al₄₇F₁₄₁", "other_starts_relaxed_by_dft_lie_higher_by_eV": [0.11, 0.18, 0.31], "bonded_neighbours_Å": {"F100": "Al14 1.70", "F101": "Al17 1.64", "Al35": "F176 1.64, F146 1.74, F91 1.78, F103 1.85, F141 1.87", "Al15": "F174 1.64, F98 1.77, F97 1.80, F99 1.82, F137 1.84", "Al17": "F101 1.64, F60 1.76, F114 1.81, F64 1.83, F102 1.83", "Al44": "F179 1.64, F171 1.72, F166 1.77, F167 1.85, F172 1.88", "F99": "Al43 1.78, Al15 1.82", "Al43": "F170 1.73, F168 1.75, F172 1.76, F169 1.77, F99 1.78"}, "gap_eV": {"r²SCAN+rVV10": 6.02, "HSE06-D3(BJ)": 7.42}, "dipole_e_Å": 0.46, "positions_Å": "Al15 11.12 7.30 14.75; Al17 10.87 0.34 14.80; Al35 7.53 3.87 14.70; Al43 14.56 7.33 14.50; Al44 14.53 3.80 14.86; F99 12.89 7.02 15.03; F100 10.51 4.28 12.85; F101 11.01 1.89 15.33"}, {"state": "AlF₂(SCH₃)", "formula": "AlCH₃SF₂", "bonded_neighbours_Å": {"Al1": "F3 1.64, F2 1.64, S4 2.14"}, "bader_charges_e": {"Al1": 2.49, "F2": -0.88, "F3": -0.88, "S4": -0.81}, "homo_lumo_gap_eV": {"r²SCAN+rVV10": 5.18, "HSE06-D3(BJ)": 5.7}, "positions_Å": "Al1 7.18 7.48 7.92; F2 7.87 7.62 6.44; F3 6.06 6.31 8.16; S4 7.73 8.81 9.51; C5 9.02 9.82 8.66; H6 8.69 10.13 7.67; H7 9.95 9.26 8.59; H8 9.17 10.70 9.28"}, {"state": "AlF₃", "formula": "AlF₃", "bonded_neighbours_Å": {"Al1": "F4 1.63, F3 1.63, F2 1.63"}, "bader_charges_e": {"Al1": 2.6, "F4": -0.87}}, {"state": "the surface without its Al atom and 3 F, with its other metal atoms free to change sites", "formula": "Al₄₇F₁₄₁", "other_starts_relaxed_by_dft_lie_higher_by_eV": [0.34, 0.46, 0.76, 0.89], "bonded_neighbours_Å": {"Al44": "F101 1.77, F100 1.78, F99 1.81, F91 1.90, F102 1.93, F142 1.97", "F102": "Al17 1.89, Al44 1.93", "F99": "Al44 1.81, Al15 1.90", "F100": "Al44 1.78, Al14 1.80", "F101": "Al44 1.77, Al35 1.84", "Al35": "F177 1.63, F175 1.81, F104 1.82, F178 1.83, F101 1.84", "Al16": "F136 1.76, F149 1.78, F105 1.80, F178 1.82, F104 1.82, F103 1.83", "Al33": "F171 1.63, F148 1.77, F147 1.80, F172 1.81, F166 1.89"}, "gap_eV": {"r²SCAN+rVV10": 6.68, "HSE06-D3(BJ)": 8.1}, "dipole_e_Å": 0.27}]}, "run_times": ["r²SCAN+rVV10 relaxation in our DFT code, with the learned potential PET-MAD choosing the steps, 13 runs (188 to 196 atoms): 57 to 856 s each on 16 vCPUs (AMD EPYC, AMD EPYC 9755, Intel Xeon, Intel Xeon 6975P-C).", "r²SCAN+rVV10 single point in our DFT code, with a search for lower electronic states, 13 runs (188 to 196 atoms): 75 to 332 s each on 16 vCPUs (AMD EPYC, AMD EPYC 9755, Intel Xeon, Intel Xeon 6975P-C).", "search for low forms with the learned potential PET-MAD and D3(BJ), 3 runs (188 to 196 atoms): 1,952 to 7,490 s each on 16 vCPUs (AMD EPYC, Intel Xeon).", "search for low forms with the learned potential PET-MAD and D3(BJ), 3 runs (188 to 192 atoms): 2,976 to 3,801 s each on 32 vCPUs (AMD EPYC).", "rev-vdW-DF2 single point in our DFT code, with a search for lower electronic states, 4 runs (188 to 196 atoms): 57 to 165 s each on 16 vCPUs (AMD EPYC, AMD EPYC 9755, Intel Xeon).", "RPBE single point in our DFT code, with a search for lower electronic states, 4 runs (188 to 196 atoms): 40 to 109 s each on 16 vCPUs (AMD EPYC, AMD EPYC 9755).", "HSE06-D3(BJ) single point in our DFT code, with a search for lower electronic states, 2 runs (188 to 192 atoms): 16 to 24 s each on one H200.", "ωB97M-V single point in our DFT code, with a search for lower electronic states, 2 runs (188 to 192 atoms): 45 to 52 s each on one H200.", "HSE06-D3(BJ) single point in our DFT code, with a search for lower electronic states (196 atoms): 620 s on 16 vCPUs (AMD EPYC).", "a run of our DFT code that needed more memory (196 atoms): 726 s on 16 vCPUs (AMD EPYC).", "ωB97M-V single point in our DFT code, with a search for lower electronic states, 2 runs (188 to 196 atoms): 46 to 50 s each on one H100.", "search for a molecule's low forms with the learned potential OrbMol-v2, 4 runs (2 to 8 atoms): 11 to 26 s each on 8 vCPUs (AMD EPYC).", "r²SCAN+rVV10 relaxation of a molecule in our DFT code, with the learned potential OrbMol-v2 choosing the steps, 4 runs (2 to 8 atoms): 12 to 30 s each on 16 vCPUs (AMD EPYC).", "r²SCAN+rVV10 single point of a molecule in our DFT code, with a search for lower electronic states, 4 runs (2 to 8 atoms): 29 to 41 s each on 8 vCPUs (AMD EPYC).", "rev-vdW-DF2 single point of a molecule in our DFT code, with a search for lower electronic states, 4 runs (2 to 8 atoms): 18 to 44 s each on 8 vCPUs (AMD EPYC).", "RPBE single point of a molecule in our DFT code, with a search for lower electronic states, 4 runs (2 to 8 atoms): 9 to 27 s each on 8 vCPUs (AMD EPYC).", "HSE06-D3(BJ) single point of a molecule in our DFT code, with a search for lower electronic states, 4 runs (2 to 8 atoms): 19 to 56 s each on 8 vCPUs (AMD EPYC).", "ωB97M-V single point of a molecule in our DFT code, with a search for lower electronic states, 3 runs (2 to 6 atoms): 63 to 85 s each on 8 vCPUs (AMD EPYC).", "a run of our DFT code that needed more memory (8 atoms): 38 s on 8 vCPUs (AMD EPYC).", "ωB97M-V single point of a molecule in our DFT code, with a search for lower electronic states (8 atoms): 141 s on 16 vCPUs (AMD EPYC).", "HSE06-D3(BJ) single point in our DFT code, with a search for lower electronic states (188 atoms): 29 s on one H100.", "r²SCAN+rVV10 single point of the bulk crystal in our DFT code, with a search for lower electronic states (8 atoms): 4 s on 16 vCPUs (AMD EPYC).", "rev-vdW-DF2 single point of the bulk crystal in our DFT code, with a search for lower electronic states (8 atoms): 4 s on 16 vCPUs (AMD EPYC).", "RPBE single point of the bulk crystal in our DFT code, with a search for lower electronic states (8 atoms): 3 s on 16 vCPUs (AMD EPYC).", "HSE06-D3(BJ) single point of the bulk crystal in our DFT code, with a search for lower electronic states (8 atoms): 42 s on 16 vCPUs (AMD EPYC).", "ωB97M-V single point of the bulk crystal in our DFT code, with a search for lower electronic states (8 atoms): 23 s on one H200."]}